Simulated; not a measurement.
{"formula": "K2AuBr2Cl2", "space_group": "Fmmm", "property": "refractive index and optical absorption", "method": {"name": "r²SCAN+rVV10 by independent particles, moved to HSE06's gap, without excitons, local fields, phonons or spin–orbit coupling", "program": "dft", "known_error": "We have no test on magnets, and in our tests on 54 other crystals with direct gaps over 1.2 eV, it missed the refractive index measured below the gap by 3% on average."}, "notes": ["The onsets share the error of HSE06's gap. We have no test on such magnets, and in our tests on 44 magnetic insulators of 3d metals HSE06 missed the measured gap by 0.7 eV on average.", "The remaining notes are on the crystal's structure and ground state.", "Without a U, the gap in r²SCAN+rVV10 of a compound with moments on an open d shell can be several times too narrow.", "r²SCAN+rVV10 can choose the wrong magnetic order, or give one to a crystal that really has none."], "caution": "Some of these results are doubtful; see the notes after them.", "values": {"refractive_index_at_long_wavelengths": 2.08, "electronic_permittivity": 4.34, "refractive_index_at_589_nm": 1.44, "refractive_index_at_589_nm_by_polarisation": {"along a": 1.67, "along b": 1.5, "along c": 1.09}, "birefringence_at_long_wavelengths": 0.623, "birefringence_at_589_nm": 0.578, "abbe_number": null, "onset_of_direct_absorption_at_1_per_μm_eV": 1.57, "onset_above_band_gap_eV": 0.25, "onset_of_direct_absorption_at_10_per_μm_eV": 1.57, "direct_absorption_at_589_nm_per_μm": 0, "efficiency_of_an_ideal_solar_cell_0.5_μm_thick_by_direct_absorption_percent": 10.7}, "structure": {"cell": {"a": 8.15, "b": 9.592, "c": 10.882}, "sites": [["K", "8f", 0.25, 0.25, 0.25], ["Au", "4a", 0, 0, 0], ["Br", "8h", 0, 0.2707, 0], ["Cl", "8i", 0, 0, 0.2221]], "relaxed_in": "r²SCAN+rVV10", "starting_structure": "a calculated one from the Alexandria database"}, "ground_state": {"method": "r²SCAN+rVV10", "program": "dft", "energy_above_hull_meV_per_atom": 43, "magnetic_order": "antiferromagnetic"}, "notes_on_the_results": {"notes": ["Every transition is moved up by 0.85 eV, which makes the least direct gap 1.57 eV, as in HSE06. The band gap in HSE06 is 1.32 eV, and without phonons nothing is absorbed between the two.", "The transition across r²SCAN+rVV10's least direct gap is weak: its Kane energy 2|p|²/m is 0.41 eV, as a mean over polarisations (0.00 along a, 0.00 along b and 1.2 along c). No transition at that point up to 3.0 eV higher has a mean Kane energy of 1 eV. But absorption is strong just above that gap, so the transition across the least direct gap doesn't describe the edge.", "Some polarisation reaches 1 per μm at 1.57 eV, and each has done so by 4.45 eV. But they don't all reach it at once until 4.93 eV. By axis, it is first reached at 4.44 eV along a, 1.57 eV along b and 1.57 eV along c.", "Up to 9 eV, the mean ε₂, smoothed by 0.1 eV, has peaks of 3.0 at 3.6 eV, 2.5 at 5.1 eV and 3.6 at 8.4 eV.", "The mean index rises by 1.2312 from 656 to 486 nm, for an Abbe number of 0.4, which doesn't count, since the crystal absorbs at or near those wavelengths.", "Sunlight (AM1.5G) offers 35.4 mA/cm² above the band gap of 1.32 eV, of which a film 500 nm thick on a mirror, with no reflection at its front, absorbs 11.7 by direct transitions. With only the radiative loss of a perfect absorber with that gap, a film's efficiency would be 10.7%. That is as uncertain as the absorption near the edge.", "The shift exceeds the gap that it corrects, so the strength of the absorption near the edge is uncertain. Where that absorption is strong, the index is uncertain too, even at long wavelengths. In a magnet one shift for all transitions is crude, and those within an ion's own shell, which colour many such crystals, are missing. If p, d or f levels of Au form a band edge, spin–orbit coupling mixes them, which can brighten a weak or forbidden transition, though not one that parity forbids, and can shrink the spread between polarisations.", "The remaining notes are on the crystal's structure and ground state.", "A non-collinear magnetic order, of which none was calculated, is likely to be lower."]}, "run_times": {"this_property": ["HSE06 single point with band energies (14 atoms, 18 k-points, bands at 6 k-points, spin-polarised): 35 s on 16 vCPUs (Intel Xeon).", "r²SCAN+rVV10 single point with independent-particle optics (14 atoms, 96 k-points, 48-point k-mesh for the optics, 140 bands, k·p interpolation between the k-points, spin-polarised): 53 s on 16 vCPUs (Intel Xeon).", "r²SCAN+rVV10 single point with independent-particle optics (14 atoms, 96 k-points, 1 k-point for the optics, 23 empty bands, spin-polarised): 53 s on 16 vCPUs (Intel Xeon).", "Together these used 38 vCPU-minutes."]}}